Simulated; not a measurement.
{"formula": "MgNiNpO6", "space_group": "C2/c", "property": "relaxed structure and formation energy", "method": {"name": "r²SCAN+U (U = 2.4 eV on Ni)", "program": "dft", "known_error": "On oxides and halides with a U in our tests, it missed measured formation enthalpies by 0.03 eV per atom and volumes by 1% on average."}, "notes": ["A learned potential took the relaxation's first steps, and DFT finished it. No distortion of lower symmetry was looked for, except any that an order of spins or orbitals brings, so the crystal may be unstable against one.", "The values with spin–orbit coupling rest on a further run, with no atom moved and the spins started along c. All the others leave it out. With Pa to Cm we haven't tested the coupling's effect on the formation energy against measurement, and it can differ much between functionals and between programs.", "The hull is built from a list of measured and predicted phases of these elements, in the same method. Most of those were relaxed by a learned potential and then loosely by DFT, which in a few left the potential's cell as it was.", "The energies of the metals with a U, and of O₂, F₂ and Cl₂, each have a shift that is fitted to measured formation enthalpies.", "A label such as O1 counts that element's sites, in the structure's order.", "The formation energy is relative to hcp Mg, Ni's fitted energy, α-Np and O₂'s fitted energy.", "Our list of phases has no other structure of this formula, so none was compared.", "Neptunium has no stable isotope, so this crystal is radioactive.", "In our tests on oxides, the gap in r²SCAN with a U missed measured ones by 0.5 eV on average, and was about as often too wide as too narrow.", "With spin–orbit coupling a gap in r²SCAN+U is usually too narrow, so it needn't be nearer the real one than the gap without.", "r²SCAN+U can choose the wrong magnetic order, or give one to a crystal that really has none."], "caution": "Some of these results are doubtful; see the notes after them.", "structure": {"cell": {"a": 5.237, "b": 8.618, "c": 9.088, "beta": 91.67}, "sites": [["Mg", "4a", 0, 0, 0], ["Ni", "4e", 0, 0.3261, 0.25], ["Np", "4e", 0, 0.6654, 0.25], ["O", "8f", 0.148, 0.489, 0.3677], ["O", "8f", 0.1608, 0.1711, 0.3635], ["O", "8f", 0.163, 0.1728, 0.8708]], "relaxed_in": "r²SCAN+U (U = 2.4 eV on Ni)", "before_relaxation": {"source": "a calculated one from the Alexandria database", "space_group": "P-31c", "cell": {"a": 5.159, "c": 9.242}, "sites": [["Mg", "2b", 0, 0, 0], ["Ni", "2c", "1/3", "2/3", 0.25], ["Np", "2d", "2/3", "1/3", 0.25], ["O", "12i", 0.002, 0.3435, 0.6314]]}}, "values": {"formation_energy_eV_per_atom": -2.244, "energy_above_hull_meV_per_atom": 122, "band_gap_eV": 0.91, "gap_is_direct": false, "least_direct_gap_eV": 0.98, "density_g_per_cm3": 6.74, "volume_Å3_per_atom": 11.39, "magnetic_order": "antiferromagnetic", "kind_of_order_is_decided_in_this_method": false, "net_moment_μB_per_formula_unit": 0.0, "formation_energy_with_spin_orbit_eV_per_atom": -2.291, "band_gap_with_spin_orbit_eV": 0.68, "dimensions_of_bonding": 3, "is_polar": false, "nearest_neighbours_Å": {"Ni–O": 1.87, "Np–O": 1.96, "Mg–O": 2.09}, "neighbours": {"Mg": "6 O (2 at 2.09, 2 at 2.12 and 2 at 2.17 Å) [MgO₆ octahedron]", "Ni": "6 O (2 at 1.87, 2 at 1.92 and 2 at 2.11 Å) [NiO₆ octahedron, uneven bonds, angles 85 to 95°]", "Np": "6 O (2 at 1.96, 2 at 2.00 and 2 at 2.08 Å) [NpO₆ octahedron, angles 81 to 95°]", "O1": "1 Ni at 1.92 Å, 1 Np at 2.00 Å and 1 Mg at 2.17 Å", "O2": "1 Ni at 1.87 Å, 1 Np at 2.08 Å and 1 Mg at 2.12 Å", "O3": "1 Np at 1.96 Å, 1 Mg at 2.09 Å and 1 Ni at 2.11 Å"}, "shortest_distances_of_other_pairs_Å": {"Ni–Np": 2.92, "Mg–Ni": 3.61, "Mg–Np": 3.67}, "lowest_mixture_of_other_formulas": [{"formula": "MgNpO4", "space_group": "Cmmm", "share_of_atoms": 0.667, "formation_energy_eV_per_atom": -3.133, "structure_is_by_analogy": true}, {"formula": "Ni7O8", "space_group": "Fm-3m", "share_of_atoms": 0.238, "formation_energy_eV_per_atom": -1.166, "structure_is_from": "our own calculations"}, {"formula": "O2", "share_of_atoms": 0.095}], "energy_above_that_mixture_meV_per_atom": 122}, "notes_on_the_results": {"notes": ["The crystal's relaxation began in space group P-31c with 18 atoms in the primitive cell, and didn't keep that symmetry.", "Through its 6 O, Mg shares corners with 6 Ni and 6 Np. Through its 6 O, Ni shares edges with 3 Np, and corners with 6 Mg. Through its 6 O, Np shares edges with 3 Ni, and corners with 6 Mg.", "The magnetic order is undecided, since the lowest states are too close to rank with confidence.", "The gap depends on the order: in r²SCAN+U and on the same k-points, another state, with a net moment of 1.0 μB per formula unit, has a gap that is 0.16 eV narrower.", "Against the structure on which the magnetic orders were first compared, the lowest one's relaxation strains the crystal by up to 3.4% and shifts atoms by up to 0.09 Å.", "Occupations of the d shells' natural orbitals, out of 1 for each spin, with U = 2.4 eV on Ni: Ni, majority 0.99 × 4, 0.62 and minority 0.99 × 3, 0.38, 0.24.", "The electrons with a U may settle in several states, and this is the lowest that a search found in this cell.", "The band gap is indirect, from a point near k = (0.4, 0, −0.28) to Γ. The least direct gap lies at a point near k = (0.37, 0, −0.34). Here k is in the reciprocal axes of the conventional cell."]}, "run_times": {"relaxation_and_ground_state": ["The learned potential PET-OMat, first guess at the structure, which DFT may not use (18 atoms): 8 s on 4 vCPUs (Intel Xeon).", "r²SCAN+U single point, 13 runs: from 37 s to 2.9 min (both of those: 18 atoms, 48 k-points, spin-polarised) on 4 vCPUs (Intel Xeon), summing to 18 min.", "r²SCAN+U single point, 33 runs (spin-polarised): from 14 s (18 atoms, 196 k-points, light settings) to 3.0 min (36 atoms, 90 k-points) on 16 vCPUs (Intel Xeon), summing to 35 min.", "r²SCAN+U search for the lowest filling of the orbitals, 3 runs (spin-polarised, light settings): from 55 s (36 atoms, 12 k-points) to 2.1 min (18 atoms, 18 k-points) on 4 vCPUs (Intel Xeon), summing to 4.2 min.", "r²SCAN+U relaxation, 7 runs (spin-polarised): from 88 s (18 atoms, 256 k-points, 6 steps) to 12 min (36 atoms, 90 k-points, 12 steps) on 16 vCPUs (Intel Xeon), summing to 37 min.", "r²SCAN+U single point with band energies, 3 runs (18 atoms, spin-polarised): from 53 s (60 k-points, bands at 14 k-points) to 3.0 min (180 k-points, bands at 205 k-points) on 16 vCPUs (Intel Xeon), summing to 5.6 min.", "r²SCAN+U+SOC single point with band energies, 2 runs (18 atoms, 60 k-points): 5.5 min (bands at 14 k-points) and 25 min (with a search for the band edges over many further k-points) on 16 vCPUs (Intel Xeon).", "Together these used 30 vCPU-hours."]}}